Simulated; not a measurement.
{"material": "Au₃In on AlN(10-10)", "family": "contacts to nitride semiconductors", "design": {"semiconductor": "AlN", "face": "(10-10)", "contact": "Au3In"}, "name": "Au₃In on AlN(10-10)", "semiconductor": "AlN", "semiconductor_face": "(10-10)", "contact": "Au3In", "contact_structure": "relaxed from COD 1510500", "contact_space_group": "Pmmn", "spin": "none, so any magnetic order is left out", "terminating_element": null, "segregated_element": null, "method": "Periodic cells of alternating semiconductor and contact, each with two interfaces and its own orientation of the contact, which takes the strain. The learned potential PET-MAD chose each cell's endings and arrangement. Our DFT code then relaxed all but the semiconductor's middle in r²SCAN (PAW, 480 eV). A barrier joins r²SCAN's Fermi level to the bulk's HSE06 band edges through the electrostatic potential in that middle, with spin–orbit coupling in the valence edge. It and the interface energy are means of the cell's two interfaces. The interface energy is against the bulk semiconductor and the strained contact, whose strain energy is the learned potential's, at the chemical potentials given, which are in the middle of any range that is left free, and against the pure element for any added atoms. That with no reservoir has each cell at the potentials that favour it least, of those that the two crystals allow. A relaxation has settled once its forces are under 0.12 eV/Å and the next step promises under 0.03 eV, or once they are under 0.35 eV/Å and two steps have gained under 0.03 eV.", "check_against_measurements": {"summary": "This method failed its comparison with measurements on such contacts. Against published electron barriers of 13 contacts on GaN and AlN, it was 1.16 eV off (root mean square), though studies of n-type and p-type layers differ by more than that among themselves. Within one study, the difference between two contacts was 1.00 eV off, which is worse than the 0.42 eV of predicting none. AlGaN₂, BN, most compounds and interface energies are unchecked. That comparison came before the search was made to favour stoichiometric faces, and a rerun of most of its cases was still worse than predicting none. The calculated gaps of GaN and AlN are 3.15 and 5.61 eV, against a measured 3.43 (Liu et al., MRS Proceedings) and 6.02 (Physical Review B 82, 075208, 2010). So these values are this method's, and aren't known to be a real contact's.", "properties": {}}, "notes": ["every interface is clean and at 0 K; the search lets the outer 3 to 4 Å of each crystal mix, which for a reactive metal can take up most or all of the contact, as that may be only 11 Å thick", "the search is short and can miss the lowest arrangement, and the barriers have no image lowering or band bending", "the k-mesh is shifted to leave out the zone's centre, so states at a band's very edge aren't sampled; a negative barrier means that the Fermi level lies in the band, and its size is rough", "VASP supplied the band edges' small steps from the k-mesh to the true extrema, and the spin–orbit shift", "in choosing the cells, any more or less N than a stoichiometric face has was priced at whichever end of the semiconductor's range of chemical potentials favours it least"], "electron_barrier_eV": 2.99, "hole_barrier_eV": 2.61, "hse06_band_gap_eV": 5.61, "interface_energy_J_per_m2": 1.67, "interface_energy_with_no_reservoir_J_per_m2": 1.74, "values_are": "means over the cells", "cells_without_a_result": 0, "barrier_standard_error_eV": 0.14, "barrier_standard_error_is": "from the 0.27 eV by which such a contact's cells usually scatter", "chemical_potentials_against_the_elements_eV": {"Al": -1.63, "N": -1.63, "Au": -0.1, "In": -0.29}, "cells": [{"contact_face": "(010)", "contact_strains_percent": [-1.5, -3.5], "area_angstrom2": 46.3, "formula": "Al54Au29In14N54", "electron_barrier_eV": 2.93, "hole_barrier_eV": 2.68, "interface_energy_J_per_m2": 1.5, "k_mesh": [6, 4, 1], "largest_force_eV_per_angstrom": 0.082, "relaxation_settled": true, "thickest_mixed_layer_angstrom": 0.0, "contact_atoms": 43, "contact_atoms_over_3.6_angstrom_from_the_semiconductors": 31, "structure_from_the_learned_potential": {"lattice_angstrom": [[0.0, 4.974, 0.0], [-9.318, 0.0, 0.0], [2.264, -0.395, 42.907]], "species": ["In", "Au", "Au", "In", "Au", "Au", "Au", "Au", "In", "In", "In", "Al", "Al", "Al", "N", "N", "N", "N", "N", "N", "Al", "Al", "Al", "Al", "Al", "Al", "N", "N", "N", "N", "N", "N", "Al", "Al", "Al", "Al", "N", "Al", "N", "Al", "N", "Al", "N", "Al", "N", "Al", "N", "Al", "N", "Al", "N", "Al", "N", "Al", "N", "Al", "N", "Al", "N", "Al", "N", "Al", "N", "Al", "N", "Al", "N", "Al", "N", "Al", "N", "Al", "N", "Al", "N", "Al", "N", "Al", "N", "Al", "N", "Al", "N", "Al", "N", "Al", "N", "Al", "N", "Al", "N", "Al", "N", "Al", "N", "Al", "Al", "Al", "N", "N", "N", "N", "N", "Al", "N", "Al", "Al", "Al", "Al", "Al", "N", "N", "N", "N", "N", "N", "Al", "Al", "Al", "In", "In", "In", "Au", "Au", "Au", "Au", "Au", "In", "Au", "Au", "In", "Au", "Au", "Au", "Au", "In", "In", "Au", "Au", "Au", "Au", "Au", "Au", "In", "In", "Au", "Au", "Au", "Au", "Au", "Au"], "cartesian_positions_angstrom": [[-1.529, 0.855, -16.591], [-3.92, 4.298, -16.387], [-8.452, 4.299, -16.383], [-6.191, 1.009, -16.231], [-1.521, 3.259, -15.309], [-4.722, 0.262, -13.688], [-7.735, 0.212, -13.662], [-1.638, 0.452, -13.492], [-6.218, 2.736, -13.387], [-3.283, 2.708, -13.332], [-9.157, 2.624, -13.314], [-6.217, 4.949, -11.211], [-9.323, 4.964, -11.212], [-3.097, 4.968, -11.2], [-6.215, 3.086, -11.165], [-9.318, 3.101, -11.168], [-3.113, 3.105, -11.164], [-4.661, 0.604, -10.343], [-7.767, 0.604, -10.338], [-1.55, 0.606, -10.316], [-1.556, 2.498, -10.318], [-4.665, 2.498, -10.308], [-7.763, 2.497, -10.306], [-4.66, 4.977, -8.509], [-7.766, 4.977, -8.507], [-1.552, 4.977, -8.498], [-1.554, 3.083, -8.524], [-4.66, 3.082, -8.52], [-7.767, 3.082, -8.519], [-6.212, 0.599, -7.632], [-3.109, 0.599, -7.628], [-9.316, 0.599, -7.625], [-3.106, 2.498, -7.617], [-0.002, 2.497, -7.616], [-6.213, 2.498, -7.616], [-6.212, 0.013, -5.822], [-6.212, 3.088, -5.831], [-3.106, 0.012, -5.82], [-3.106, 3.088, -5.832], [0.001, 0.012, -5.819], [-0.0, 3.088, -5.831], [-7.765, 2.501, -4.931], [-7.765, 0.602, -4.931], [-4.659, 2.501, -4.931], [-4.659, 0.602, -4.931], [-1.553, 2.501, -4.931], [-1.553, 0.602, -4.931], [-4.659, 0.014, -3.138], [-4.659, 3.089, -3.138], [-1.553, 0.014, -3.138], [-1.553, 3.089, -3.138], [-7.765, 0.014, -3.138], [-7.765, 3.089, -3.138], [-6.212, 2.501, -2.242], [-6.212, 0.602, -2.242], [-3.106, 2.501, -2.242], [-3.106, 0.602, -2.242], [0.0, 2.501, -2.242], [0.0, 0.602, -2.242], [-3.106, 0.014, -0.448], [-3.106, 3.089, -0.448], [0.0, 0.014, -0.448], [0.0, 3.089, -0.448], [-6.212, 0.014, -0.448], [-6.212, 3.089, -0.448], [-4.659, 2.501, 0.448], [-4.659, 0.602, 0.448], [-1.553, 2.501, 0.448], [-1.553, 0.602, 0.448], [-7.765, 2.501, 0.448], [-7.765, 0.602, 0.448], [-1.553, 0.014, 2.242], [-1.553, 3.089, 2.242], [-7.765, 0.014, 2.242], [-7.765, 3.089, 2.242], [-4.659, 0.014, 2.242], [-4.659, 3.089, 2.242], [-3.106, 2.501, 3.138], [-3.106, 0.602, 3.138], [0.0, 2.501, 3.138], [0.0, 0.602, 3.138], [-6.212, 2.501, 3.138], [-6.212, 0.602, 3.138], [0.0, 0.014, 4.931], [0.0, 3.089, 4.931], [-6.212, 0.014, 4.931], [-6.212, 3.089, 4.931], [-3.106, 0.014, 4.931], [-3.106, 3.089, 4.931], [-1.553, 2.5, 5.818], [-1.554, 0.602, 5.83], [-7.764, 2.5, 5.821], [-7.764, 0.602, 5.832], [-4.659, 2.501, 5.821], [-4.66, 0.602, 5.832], [-1.553, 4.985, 7.613], [-7.761, 4.987, 7.616], [-4.661, 4.987, 7.617], [-1.552, 3.087, 7.627], [-7.761, 3.088, 7.631], [-4.66, 3.088, 7.632], [0.0, 0.598, 8.515], [-3.106, 0.598, 8.518], [-9.316, 2.492, 8.499], [-6.211, 0.596, 8.528], [-3.105, 2.492, 8.501], [-6.21, 2.491, 8.512], [-9.311, 4.987, 10.298], [-3.112, 4.988, 10.304], [-6.208, 4.988, 10.323], [-0.003, 3.094, 10.328], [-3.1, 3.094, 10.331], [-6.21, 3.094, 10.344], [-1.552, 0.607, 11.154], [-7.764, 0.618, 11.164], [-4.659, 0.619, 11.173], [-1.55, 2.461, 11.191], [-7.77, 2.48, 11.207], [-4.652, 2.48, 11.212], [-1.547, 4.968, 13.281], [-7.865, 0.212, 13.35], [-4.56, 0.23, 13.375], [-9.194, 2.701, 13.558], [-3.233, 2.718, 13.564], [-6.206, 2.967, 13.641], [-6.246, 0.88, 15.478], [-1.574, 1.479, 15.541], [-6.258, 3.427, 16.744], [-8.606, 0.442, 16.957], [-3.89, 0.46, 16.95], [-1.6, 3.825, 16.881], [-1.592, 1.367, 18.529], [-6.254, 1.177, 18.48], [-8.532, 2.997, 18.504], [-3.977, 3.004, 18.492], [-8.576, 0.564, 20.095], [-3.931, 0.561, 20.077], [-1.589, 3.841, 20.097], [-6.259, 3.802, 20.129], [-8.59, 2.99, 21.703], [-3.916, 2.997, 21.678], [-1.604, 1.313, 21.708], [-6.242, 1.326, 21.725], [-1.654, 3.757, 23.328], [-6.198, 3.762, 23.333], [-8.582, 0.452, 23.257], [-3.924, 0.482, 23.293], [-1.658, 1.348, 24.916], [-6.19, 1.354, 24.923], [-8.586, 2.947, 24.734], [-3.922, 3.029, 25.095]]}, "structure_relaxed_in_r2scan": {"lattice_angstrom": [[0.0, 4.974, 0.0], [-9.318, 0.0, 0.0], [2.264, -0.312, 42.882]], "species": ["In", "Au", "Au", "In", "Au", "Au", "Au", "Au", "In", "In", "In", "Al", "Al", "Al", "N", "N", "N", "N", "N", "N", "Al", "Al", "Al", "Al", "Al", "Al", "N", "N", "N", "N", "N", "N", "Al", "Al", "Al", "Al", "N", "Al", "N", "Al", "N", "Al", "N", "Al", "N", "Al", "N", "Al", "N", "Al", "N", "Al", "N", "Al", "N", "Al", "N", "Al", "N", "Al", "N", "Al", "N", "Al", "N", "Al", "N", "Al", "N", "Al", "N", "Al", "N", "Al", "N", "Al", "N", "Al", "N", "Al", "N", "Al", "N", "Al", "N", "Al", "N", "Al", "N", "Al", "N", "Al", "N", "Al", "N", "Al", "Al", "Al", "N", "N", "N", "N", "N", "Al", "N", "Al", "Al", "Al", "Al", "Al", "N", "N", "N", "N", "N", "N", "Al", "Al", "Al", "In", "In", "In", "Au", "Au", "Au", "Au", "Au", "In", "Au", "Au", "In", "Au", "Au", "Au", "Au", "In", "In", "Au", "Au", "Au", "Au", "Au", "Au", "In", "In", "Au", "Au", "Au", "Au", "Au", "Au"], "cartesian_positions_angstrom": [[-1.538, 0.856, -16.568], [-3.945, 4.291, -16.366], [-8.464, 4.3, -16.375], [-6.208, 0.968, -16.253], [-1.544, 3.28, -15.305], [-4.722, 0.264, -13.69], [-7.732, 0.245, -13.672], [-1.588, 0.435, -13.441], [-6.22, 2.77, -13.411], [-3.277, 2.7, -13.337], [-9.158, 2.672, -13.328], [-6.211, 4.958, -11.218], [-9.336, 4.977, -11.212], [-3.083, 4.979, -11.209], [-6.213, 3.098, -11.159], [-9.317, 3.115, -11.16], [-3.109, 3.116, -11.16], [-4.655, 0.615, -10.336], [-7.767, 0.614, -10.334], [-1.55, 0.621, -10.283], [-1.554, 2.51, -10.323], [-4.663, 2.508, -10.321], [-7.761, 2.508, -10.319], [-4.657, 4.986, -8.527], [-7.766, 4.986, -8.526], [-1.552, 4.986, -8.502], [-1.553, 3.092, -8.511], [-4.658, 3.091, -8.514], [-7.766, 3.091, -8.514], [-6.211, 0.604, -7.631], [-3.11, 0.604, -7.62], [-9.313, 0.604, -7.619], [-3.106, 2.504, -7.624], [-0.0, 2.504, -7.623], [-6.212, 2.504, -7.626], [-6.212, 0.015, -5.834], [-6.212, 3.089, -5.827], [-3.108, 0.014, -5.829], [-3.106, 3.089, -5.825], [0.002, 0.014, -5.828], [-0.0, 3.089, -5.825], [-7.765, 2.501, -4.931], [-7.765, 0.602, -4.931], [-4.659, 2.501, -4.931], [-4.659, 0.602, -4.931], [-1.553, 2.501, -4.931], [-1.553, 0.602, -4.931], [-4.659, 0.014, -3.138], [-4.659, 3.089, -3.138], [-1.553, 0.014, -3.138], [-1.553, 3.089, -3.138], [-7.765, 0.014, -3.138], [-7.765, 3.089, -3.138], [-6.212, 2.501, -2.242], [-6.212, 0.602, -2.242], [-3.106, 2.501, -2.242], [-3.106, 0.602, -2.242], [0.0, 2.501, -2.242], [0.0, 0.602, -2.242], [-3.106, 0.014, -0.448], [-3.106, 3.089, -0.448], [0.0, 0.014, -0.448], [0.0, 3.089, -0.448], [-6.212, 0.014, -0.448], [-6.212, 3.089, -0.448], [-4.659, 2.501, 0.448], [-4.659, 0.602, 0.448], [-1.553, 2.501, 0.448], [-1.553, 0.602, 0.448], [-7.765, 2.501, 0.448], [-7.765, 0.602, 0.448], [-1.553, 0.014, 2.242], [-1.553, 3.089, 2.242], [-7.765, 0.014, 2.242], [-7.765, 3.089, 2.242], [-4.659, 0.014, 2.242], [-4.659, 3.089, 2.242], [-3.106, 2.501, 3.138], [-3.106, 0.602, 3.138], [0.0, 2.501, 3.138], [0.0, 0.602, 3.138], [-6.212, 2.501, 3.138], [-6.212, 0.602, 3.138], [0.0, 0.014, 4.931], [0.0, 3.089, 4.931], [-6.212, 0.014, 4.931], [-6.212, 3.089, 4.931], [-3.106, 0.014, 4.931], [-3.106, 3.089, 4.931], [-1.553, 2.499, 5.828], [-1.553, 0.601, 5.825], [-7.764, 2.499, 5.829], [-7.764, 0.6, 5.826], [-4.659, 2.499, 5.83], [-4.659, 0.6, 5.826], [-1.553, 4.985, 7.621], [-7.76, 4.986, 7.623], [-4.661, 4.985, 7.623], [-1.553, 3.085, 7.622], [-7.761, 3.085, 7.624], [-4.66, 3.085, 7.625], [0.002, 0.599, 8.504], [-3.107, 0.599, 8.509], [-9.315, 2.493, 8.51], [-6.21, 0.597, 8.517], [-3.107, 2.493, 8.515], [-6.21, 2.492, 8.524], [-9.31, 4.987, 10.306], [-3.113, 4.987, 10.313], [-6.208, 4.985, 10.33], [0.002, 3.095, 10.31], [-3.104, 3.094, 10.317], [-6.209, 3.092, 10.329], [-1.552, 0.608, 11.137], [-7.761, 0.614, 11.152], [-4.659, 0.616, 11.167], [-1.548, 2.46, 11.188], [-7.766, 2.473, 11.215], [-4.656, 2.476, 11.221], [-1.54, 5.023, 13.304], [-7.859, 0.194, 13.356], [-4.57, 0.218, 13.382], [-9.262, 2.676, 13.524], [-3.171, 2.706, 13.552], [-6.204, 2.909, 13.661], [-6.244, 0.812, 15.496], [-1.578, 1.481, 15.607], [-6.296, 3.36, 16.714], [-8.554, 0.42, 17.055], [-3.932, 0.442, 17.037], [-1.586, 3.856, 16.851], [-1.59, 1.377, 18.523], [-6.261, 1.285, 18.602], [-8.555, 2.999, 18.564], [-3.977, 3.008, 18.494], [-8.592, 0.552, 20.145], [-3.925, 0.552, 20.093], [-1.607, 3.852, 20.057], [-6.256, 3.835, 20.133], [-8.601, 3.001, 21.749], [-3.918, 2.999, 21.688], [-1.606, 1.335, 21.681], [-6.255, 1.341, 21.736], [-1.664, 3.798, 23.33], [-6.202, 3.817, 23.321], [-8.615, 0.484, 23.293], [-3.915, 0.518, 23.282], [-1.672, 1.403, 24.917], [-6.197, 1.406, 24.888], [-8.591, 3.003, 24.754], [-3.938, 3.072, 25.11]]}}, {"contact_face": "(100)", "contact_strains_percent": [3.0, -3.5], "area_angstrom2": 30.9, "formula": "Al36Au21In7N36", "electron_barrier_eV": 3.0, "hole_barrier_eV": 2.61, "interface_energy_J_per_m2": 1.7, "k_mesh": [6, 4, 1], "largest_force_eV_per_angstrom": 0.088, "relaxation_settled": true, "thickest_mixed_layer_angstrom": 0.0, "contact_atoms": 28, "contact_atoms_over_3.6_angstrom_from_the_semiconductors": 20, "structure_from_the_learned_potential": {"lattice_angstrom": [[0.0, 4.974, 0.0], [-6.212, 0.0, 0.0], [1.568, 2.483, 41.392]], "species": ["In", "Au", "Au", "Au", "Au", "Au", "Au", "In", "Al", "Al", "N", "N", "N", "N", "Al", "Al", "Al", "Al", "N", "N", "N", "N", "Al", "Al", "Al", "N", "Al", "N", "Al", "N", "Al", "N", "Al", "N", "Al", "N", "Al", "N", "Al", "N", "Al", "N", "Al", "N", "Al", "N", "Al", "N", "Al", "N", "Al", "N", "Al", "N", "Al", "N", "Al", "N", "Al", "N", "Al", "N", "Al", "N", "Al", "Al", "N", "N", "N", "N", "Al", "Al", "Al", "Al", "N", "N", "N", "N", "Al", "Al", "In", "Au", "Au", "Au", "Au", "Au", "Au", "In", "In", "Au", "Au", "Au", "In", "Au", "Au", "Au", "In", "Au", "Au", "Au"], "cartesian_positions_angstrom": [[-3.113, 4.647, -15.875], [-6.217, 4.6, -15.967], [-1.577, 2.163, -15.812], [-4.645, 2.161, -15.814], [-1.518, 0.378, -13.484], [-4.701, 0.379, -13.484], [-3.109, 2.86, -13.422], [-0.003, 2.817, -13.368], [-3.108, 4.963, -11.2], [-6.214, 4.968, -11.175], [-6.215, 3.104, -11.175], [-3.108, 3.112, -11.15], [-4.661, 0.615, -10.321], [-1.555, 0.615, -10.32], [-1.558, 2.504, -10.326], [-4.658, 2.504, -10.326], [-4.658, 4.978, -8.502], [-1.555, 4.979, -8.501], [-1.552, 3.085, -8.525], [-4.662, 3.085, -8.526], [-3.107, 0.601, -7.626], [-6.213, 0.6, -7.627], [-3.107, 2.501, -7.622], [-0.001, 2.5, -7.62], [0.0, 0.013, -5.823], [-0.0, 3.088, -5.832], [-3.106, 0.013, -5.822], [-3.106, 3.088, -5.833], [-1.553, 2.501, -4.931], [-1.553, 0.602, -4.931], [-4.659, 2.501, -4.931], [-4.659, 0.602, -4.931], [-4.659, 0.014, -3.138], [-4.659, 3.089, -3.138], [-1.553, 0.014, -3.138], [-1.553, 3.089, -3.138], [0.0, 2.501, -2.242], [0.0, 0.602, -2.242], [-3.106, 2.501, -2.242], [-3.106, 0.602, -2.242], [-3.106, 0.014, -0.448], [-3.106, 3.089, -0.448], [0.0, 0.014, -0.448], [0.0, 3.089, -0.448], [-4.659, 2.501, 0.448], [-4.659, 0.602, 0.448], [-1.553, 2.501, 0.448], [-1.553, 0.602, 0.448], [-1.553, 0.014, 2.242], [-1.553, 3.089, 2.242], [-4.659, 0.014, 2.242], [-4.659, 3.089, 2.242], [-3.106, 2.501, 3.138], [-3.106, 0.602, 3.138], [0.0, 2.501, 3.138], [0.0, 0.602, 3.138], [0.0, 0.014, 4.931], [0.0, 3.089, 4.931], [-3.106, 0.014, 4.931], [-3.106, 3.089, 4.931], [-1.553, 2.5, 5.822], [-1.553, 0.602, 5.833], [-4.659, 2.5, 5.823], [-4.659, 0.602, 5.832], [-4.658, 4.989, 7.62], [-1.552, 4.99, 7.622], [-1.552, 3.09, 7.625], [-4.658, 3.089, 7.626], [-3.107, 0.601, 8.525], [-6.209, 0.601, 8.525], [-6.211, 2.494, 8.501], [-3.103, 2.494, 8.501], [-3.101, 4.995, 10.326], [-0.002, 4.994, 10.326], [-6.209, 3.106, 10.32], [-3.103, 3.106, 10.32], [-1.552, 0.629, 11.149], [-4.659, 0.622, 11.174], [-4.656, 2.485, 11.172], [-1.55, 2.479, 11.196], [-4.662, 0.339, 13.368], [-1.56, 0.386, 13.424], [-6.18, 2.878, 13.479], [-3.149, 2.878, 13.48], [-0.017, 4.647, 15.817], [-3.082, 4.646, 15.817], [-4.657, 2.11, 15.956], [-1.552, 2.158, 15.864], [-4.654, 0.444, 18.277], [-3.083, 3.008, 18.269], [-6.223, 3.008, 18.272], [-1.545, 0.538, 18.309], [-1.548, 2.215, 20.692], [-4.651, 2.13, 20.693], [-3.112, 4.643, 20.694], [-6.195, 4.644, 20.695], [-4.651, 0.442, 23.105], [-3.078, 3.008, 23.116], [-6.22, 3.008, 23.118], [-1.542, 0.537, 23.082]]}, "structure_relaxed_in_r2scan": {"lattice_angstrom": [[0.0, 4.974, 0.0], [-6.212, 0.0, 0.0], [1.564, 2.372, 41.528]], "species": ["In", "Au", "Au", "Au", "Au", "Au", "Au", "In", "Al", "Al", "N", "N", "N", "N", "Al", "Al", "Al", "Al", "N", "N", "N", "N", "Al", "Al", "Al", "N", "Al", "N", "Al", "N", "Al", "N", "Al", "N", "Al", "N", "Al", "N", "Al", "N", "Al", "N", "Al", "N", "Al", "N", "Al", "N", "Al", "N", "Al", "N", "Al", "N", "Al", "N", "Al", "N", "Al", "N", "Al", "N", "Al", "N", "Al", "Al", "N", "N", "N", "N", "Al", "Al", "Al", "Al", "N", "N", "N", "N", "Al", "Al", "In", "Au", "Au", "Au", "Au", "Au", "Au", "In", "In", "Au", "Au", "Au", "In", "Au", "Au", "Au", "In", "Au", "Au", "Au"], "cartesian_positions_angstrom": [[-3.11, 4.757, -15.947], [-6.216, 4.694, -16.128], [-1.565, 2.246, -15.818], [-4.654, 2.246, -15.817], [-1.492, 0.31, -13.536], [-4.727, 0.31, -13.536], [-3.109, 2.786, -13.381], [-0.003, 2.767, -13.338], [-3.107, 4.962, -11.215], [-6.213, 4.962, -11.18], [-6.213, 3.099, -11.152], [-3.107, 3.113, -11.144], [-4.655, 0.611, -10.315], [-1.558, 0.611, -10.315], [-1.558, 2.498, -10.323], [-4.656, 2.498, -10.323], [-4.656, 4.978, -8.511], [-1.557, 4.978, -8.511], [-1.554, 3.085, -8.518], [-4.659, 3.085, -8.518], [-3.106, 0.6, -7.622], [-6.212, 0.598, -7.627], [-3.106, 2.499, -7.622], [-0.0, 2.498, -7.624], [-0.0, 0.012, -5.827], [-0.0, 3.088, -5.831], [-3.106, 0.012, -5.825], [-3.106, 3.088, -5.83], [-1.553, 2.501, -4.931], [-1.553, 0.602, -4.931], [-4.659, 2.501, -4.931], [-4.659, 0.602, -4.931], [-4.659, 0.014, -3.138], [-4.659, 3.089, -3.138], [-1.553, 0.014, -3.138], [-1.553, 3.089, -3.138], [0.0, 2.501, -2.242], [0.0, 0.602, -2.242], [-3.106, 2.501, -2.242], [-3.106, 0.602, -2.242], [-3.106, 0.014, -0.448], [-3.106, 3.089, -0.448], [0.0, 0.014, -0.448], [0.0, 3.089, -0.448], [-4.659, 2.501, 0.448], [-4.659, 0.602, 0.448], [-1.553, 2.501, 0.448], [-1.553, 0.602, 0.448], [-1.553, 0.014, 2.242], [-1.553, 3.089, 2.242], [-4.659, 0.014, 2.242], [-4.659, 3.089, 2.242], [-3.106, 2.501, 3.138], [-3.106, 0.602, 3.138], [0.0, 2.501, 3.138], [0.0, 0.602, 3.138], [0.0, 0.014, 4.931], [0.0, 3.089, 4.931], [-3.106, 0.014, 4.931], [-3.106, 3.089, 4.931], [-1.553, 2.499, 5.824], [-1.553, 0.602, 5.828], [-4.659, 2.499, 5.826], [-4.659, 0.602, 5.829], [-4.659, 4.986, 7.621], [-1.553, 4.986, 7.62], [-1.553, 3.088, 7.619], [-4.659, 3.087, 7.624], [-3.106, 0.599, 8.514], [-6.212, 0.599, 8.514], [-6.215, 2.492, 8.506], [-3.103, 2.492, 8.506], [-3.102, 4.987, 10.318], [-0.003, 4.987, 10.318], [-6.215, 3.1, 10.308], [-3.102, 3.1, 10.308], [-1.553, 0.628, 11.135], [-4.659, 0.615, 11.149], [-4.659, 2.478, 11.172], [-1.552, 2.477, 11.206], [-4.659, 0.282, 13.334], [-1.554, 0.304, 13.372], [-6.153, 2.802, 13.518], [-3.166, 2.802, 13.517], [-0.013, 4.692, 15.808], [-3.089, 4.692, 15.809], [-4.657, 2.158, 16.082], [-1.551, 2.226, 15.923], [-4.655, 0.466, 18.302], [-3.073, 3.076, 18.338], [-6.238, 3.077, 18.339], [-1.549, 0.602, 18.356], [-1.547, 2.239, 20.746], [-4.653, 2.117, 20.747], [-3.126, 4.662, 20.743], [-6.18, 4.662, 20.744], [-4.652, 0.434, 23.182], [-3.067, 3.055, 23.152], [-6.236, 3.055, 23.152], [-1.546, 0.577, 23.135]]}}, {"contact_face": "(001)", "contact_strains_percent": [5.2, 3.0], "area_angstrom2": 30.9, "formula": "Al36Au18In6N36", "electron_barrier_eV": 3.0, "hole_barrier_eV": 2.61, "interface_energy_J_per_m2": 1.66, "k_mesh": [6, 4, 1], "largest_force_eV_per_angstrom": 0.09, "relaxation_settled": true, "thickest_mixed_layer_angstrom": 0.0, "contact_atoms": 24, "contact_atoms_over_3.6_angstrom_from_the_semiconductors": 16, "structure_from_the_learned_potential": {"lattice_angstrom": [[0.0, 4.974, 0.0], [-6.212, 0.0, 0.0], [-1.546, 0.009, 39.252]], "species": ["Au", "Au", "Au", "Au", "In", "Au", "Al", "Al", "N", "N", "N", "N", "Al", "Al", "Al", "Al", "N", "N", "N", "N", "Al", "Al", "Al", "N", "Al", "N", "Al", "N", "Al", "N", "Al", "N", "Al", "N", "Al", "N", "Al", "N", "Al", "N", "Al", "N", "Al", "N", "Al", "N", "Al", "N", "Al", "N", "Al", "N", "Al", "N", "Al", "N", "Al", "N", "Al", "N", "Al", "N", "Al", "Al", "N", "N", "N", "N", "Al", "Al", "Al", "Al", "N", "N", "N", "N", "Al", "Al", "Au", "In", "Au", "Au", "Au", "Au", "In", "Au", "Au", "In", "Au", "Au", "Au", "Au", "In", "Au", "Au", "In"], "cartesian_positions_angstrom": [[-4.644, 2.802, -15.615], [-1.577, 2.803, -15.611], [-4.713, 0.277, -13.625], [-1.5, 0.277, -13.625], [-6.214, 2.692, -13.292], [-3.112, 2.74, -13.276], [-3.108, 4.972, -11.226], [-6.214, 4.969, -11.208], [-6.215, 3.105, -11.157], [-3.108, 3.126, -11.097], [-1.552, 0.614, -10.338], [-4.664, 0.614, -10.339], [-4.66, 2.502, -10.306], [-1.556, 2.502, -10.305], [-4.659, 4.979, -8.512], [-1.554, 4.979, -8.512], [-1.55, 3.085, -8.514], [-4.664, 3.085, -8.514], [-6.213, 0.6, -7.632], [-3.107, 0.6, -7.633], [-3.107, 2.501, -7.618], [-6.212, 2.499, -7.612], [0.0, 0.013, -5.825], [-0.0, 3.088, -5.829], [-3.106, 0.013, -5.826], [-3.106, 3.088, -5.832], [-1.553, 2.501, -4.931], [-1.553, 0.602, -4.931], [-4.659, 2.501, -4.931], [-4.659, 0.602, -4.931], [-4.659, 0.014, -3.138], [-4.659, 3.089, -3.138], [-1.553, 0.014, -3.138], [-1.553, 3.089, -3.138], [0.0, 2.501, -2.242], [0.0, 0.602, -2.242], [-3.106, 2.501, -2.242], [-3.106, 0.602, -2.242], [-3.106, 0.014, -0.448], [-3.106, 3.089, -0.448], [0.0, 0.014, -0.448], [0.0, 3.089, -0.448], [-4.659, 2.501, 0.448], [-4.659, 0.602, 0.448], [-1.553, 2.501, 0.448], [-1.553, 0.602, 0.448], [-1.553, 0.014, 2.242], [-1.553, 3.089, 2.242], [-4.659, 0.014, 2.242], [-4.659, 3.089, 2.242], [-3.106, 2.501, 3.138], [-3.106, 0.602, 3.138], [0.0, 2.501, 3.138], [0.0, 0.602, 3.138], [0.0, 0.014, 4.931], [0.0, 3.089, 4.931], [-3.106, 0.014, 4.931], [-3.106, 3.089, 4.931], [-1.553, 2.501, 5.826], [-1.553, 0.602, 5.832], [-4.658, 2.5, 5.825], [-4.659, 0.602, 5.829], [-4.658, 4.988, 7.612], [-1.552, 4.99, 7.618], [-1.552, 3.09, 7.633], [-4.657, 3.089, 7.632], [-6.207, 0.602, 8.514], [-3.11, 0.602, 8.514], [-3.104, 2.495, 8.512], [0.002, 2.495, 8.512], [0.0, 4.993, 10.305], [-3.103, 4.993, 10.306], [-3.106, 3.105, 10.338], [-6.206, 3.105, 10.338], [-1.552, 0.643, 11.096], [-4.659, 0.623, 11.156], [-4.656, 2.487, 11.206], [-1.55, 2.489, 11.222], [-1.565, 0.266, 13.276], [-4.662, 0.216, 13.291], [-6.172, 2.78, 13.623], [-3.171, 2.776, 13.626], [-6.227, 0.337, 15.607], [-3.085, 0.325, 15.612], [-1.553, 2.814, 16.204], [-4.658, 2.797, 16.364], [-1.546, 0.306, 18.022], [-4.659, 0.308, 18.026], [-3.08, 2.791, 18.796], [-6.233, 2.794, 18.801], [-6.185, 0.306, 20.45], [-3.123, 0.304, 20.446], [-1.553, 2.79, 21.22], [-4.653, 2.795, 21.221], [-1.549, 0.303, 22.885], [-4.656, 0.323, 23.04]]}, "structure_relaxed_in_r2scan": {"lattice_angstrom": [[0.0, 4.974, 0.0], [-6.212, 0.0, 0.0], [-1.55, -0.073, 39.381]], "species": ["Au", "Au", "Au", "Au", "In", "Au", "Al", "Al", "N", "N", "N", "N", "Al", "Al", "Al", "Al", "N", "N", "N", "N", "Al", "Al", "Al", "N", "Al", "N", "Al", "N", "Al", "N", "Al", "N", "Al", "N", "Al", "N", "Al", "N", "Al", "N", "Al", "N", "Al", "N", "Al", "N", "Al", "N", "Al", "N", "Al", "N", "Al", "N", "Al", "N", "Al", "N", "Al", "N", "Al", "N", "Al", "Al", "N", "N", "N", "N", "Al", "Al", "Al", "Al", "N", "N", "N", "N", "Al", "Al", "Au", "In", "Au", "Au", "Au", "Au", "In", "Au", "Au", "In", "Au", "Au", "Au", "Au", "In", "Au", "Au", "In"], "cartesian_positions_angstrom": [[-4.707, 2.936, -15.676], [-1.506, 2.936, -15.676], [-4.74, 0.246, -13.621], [-1.472, 0.246, -13.622], [-6.213, 2.646, -13.266], [-3.107, 2.709, -13.33], [-3.107, 4.964, -11.225], [-6.213, 4.963, -11.203], [-6.213, 3.1, -11.138], [-3.107, 3.117, -11.129], [-1.558, 0.61, -10.327], [-4.656, 0.61, -10.327], [-4.653, 2.498, -10.312], [-1.56, 2.498, -10.312], [-4.657, 4.979, -8.519], [-1.556, 4.979, -8.519], [-1.554, 3.086, -8.513], [-4.659, 3.086, -8.513], [-6.212, 0.599, -7.631], [-3.106, 0.6, -7.626], [-3.106, 2.499, -7.62], [-6.212, 2.499, -7.621], [-0.0, 0.013, -5.829], [-0.0, 3.088, -5.83], [-3.106, 0.013, -5.827], [-3.106, 3.088, -5.829], [-1.553, 2.501, -4.931], [-1.553, 0.602, -4.931], [-4.659, 2.501, -4.931], [-4.659, 0.602, -4.931], [-4.659, 0.014, -3.138], [-4.659, 3.089, -3.138], [-1.553, 0.014, -3.138], [-1.553, 3.089, -3.138], [0.0, 2.501, -2.242], [0.0, 0.602, -2.242], [-3.106, 2.501, -2.242], [-3.106, 0.602, -2.242], [-3.106, 0.014, -0.448], [-3.106, 3.089, -0.448], [0.0, 0.014, -0.448], [0.0, 3.089, -0.448], [-4.659, 2.501, 0.448], [-4.659, 0.602, 0.448], [-1.553, 2.501, 0.448], [-1.553, 0.602, 0.448], [-1.553, 0.014, 2.242], [-1.553, 3.089, 2.242], [-4.659, 0.014, 2.242], [-4.659, 3.089, 2.242], [-3.106, 2.501, 3.138], [-3.106, 0.602, 3.138], [0.0, 2.501, 3.138], [0.0, 0.602, 3.138], [0.0, 0.014, 4.931], [0.0, 3.089, 4.931], [-3.106, 0.014, 4.931], [-3.106, 3.089, 4.931], [-1.553, 2.5, 5.826], [-1.553, 0.602, 5.827], [-4.659, 2.5, 5.828], [-4.659, 0.602, 5.827], [-4.659, 4.986, 7.617], [-1.553, 4.987, 7.616], [-1.553, 3.088, 7.624], [-4.659, 3.087, 7.628], [-6.212, 0.599, 8.508], [-3.106, 0.599, 8.508], [-3.103, 2.493, 8.514], [-0.003, 2.493, 8.514], [-0.006, 4.984, 10.305], [-3.099, 4.984, 10.305], [-3.101, 3.097, 10.322], [-6.216, 3.097, 10.322], [-1.553, 0.63, 11.121], [-4.659, 0.613, 11.13], [-4.659, 2.477, 11.198], [-1.552, 2.477, 11.219], [-1.555, 0.225, 13.318], [-4.66, 0.164, 13.255], [-6.133, 2.736, 13.612], [-3.192, 2.735, 13.614], [-6.166, 0.43, 15.66], [-3.152, 0.428, 15.661], [-1.553, 2.915, 16.106], [-4.658, 2.886, 16.472], [-1.55, 0.305, 18.094], [-4.659, 0.334, 18.121], [-3.04, 2.782, 18.821], [-6.274, 2.785, 18.822], [-6.144, 0.299, 20.532], [-3.169, 0.297, 20.528], [-1.552, 2.809, 21.234], [-4.656, 2.793, 21.261], [-1.552, 0.36, 22.88], [-4.656, 0.385, 23.259]]}}, {"contact_face": "(100)", "contact_strains_percent": [4.0, -4.5], "area_angstrom2": 61.8, "formula": "Al72Au35In13N72", "electron_barrier_eV": 3.04, "hole_barrier_eV": 2.57, "interface_energy_J_per_m2": 1.83, "k_mesh": [4, 4, 1], "largest_force_eV_per_angstrom": 0.063, "relaxation_settled": true, "thickest_mixed_layer_angstrom": 0.0, "contact_atoms": 48, "contact_atoms_over_3.6_angstrom_from_the_semiconductors": 32, "structure_from_the_learned_potential": {"lattice_angstrom": [[3.106, 4.974, 0.0], [-9.318, 4.974, 0.0], [-3.136, 1.824, 39.12]], "species": ["In", "Au", "Au", "In", "Au", "Au", "Au", "Au", "Au", "Au", "Au", "Au", "Au", "In", "In", "In", "Al", "Al", "Al", "Al", "N", "N", "N", "N", "N", "N", "N", "N", "Al", "Al", "Al", "Al", "Al", "Al", "Al", "N", "Al", "N", "N", "N", "N", "N", "N", "N", "Al", "Al", "Al", "Al", "Al", "N", "Al", "N", "Al", "N", "Al", "N", "Al", "N", "Al", "N", "Al", "N", "Al", "N", "Al", "N", "Al", "N", "Al", "N", "Al", "N", "Al", "N", "Al", "N", "Al", "N", "Al", "N", "Al", "N", "Al", "N", "Al", "N", "Al", "N", "Al", "N", "Al", "N", "Al", "N", "Al", "N", "Al", "N", "Al", "N", "Al", "N", "Al", "N", "Al", "N", "Al", "N", "Al", "N", "Al", "N", "Al", "N", "Al", "N", "Al", "N", "Al", "N", "Al", "N", "Al", "N", "Al", "N", "Al", "N", "Al", "Al", "Al", "Al", "N", "N", "N", "N", "Al", "N", "N", "N", "Al", "Al", "N", "Al", "N", "Al", "Al", "Al", "N", "N", "Al", "N", "N", "N", "N", "Al", "Al", "N", "Al", "Al", "In", "Au", "Au", "Au", "Au", "Au", "Au", "In", "Au", "Au", "Au", "In", "Au", "Au", "Au", "In", "In", "In", "Au", "Au", "Au", "Au", "Au", "Au", "In", "In", "Au", "Au", "Au", "Au", "Au", "Au"], "cartesian_positions_angstrom": [[-1.482, 3.741, -16.091], [0.012, 1.168, -15.994], [-3.106, 6.114, -16.01], [-6.236, 6.127, -15.933], [-4.701, 3.611, -15.952], [0.084, 6.252, -15.963], [-4.684, 8.571, -15.884], [1.555, 3.671, -15.88], [-1.541, 5.254, -13.581], [-7.782, 5.275, -13.533], [-4.681, 5.172, -13.536], [1.634, 5.398, -13.526], [-6.2, 7.7, -13.456], [-3.249, 7.651, -13.376], [-3.115, 2.733, -13.348], [0.172, 2.796, -13.338], [-6.212, 4.976, -11.214], [-6.226, 9.915, -11.206], [-3.105, 4.962, -11.195], [-0.002, 4.981, -11.191], [-3.113, 8.074, -11.187], [-3.107, 3.099, -11.157], [-6.217, 8.07, -11.155], [0.007, 3.12, -11.156], [-7.772, 5.58, -10.337], [-4.658, 5.581, -10.327], [1.55, 5.59, -10.32], [-1.558, 5.589, -10.322], [-4.667, 7.476, -10.324], [-7.76, 7.471, -10.316], [-1.563, 7.48, -10.317], [-1.546, 2.503, -10.315], [-7.767, 4.977, -8.512], [-4.66, 4.981, -8.505], [1.552, 4.976, -8.503], [-4.658, 8.056, -8.525], [-1.554, 4.981, -8.5], [-4.662, 3.086, -8.525], [-1.552, 3.088, -8.522], [1.551, 3.083, -8.519], [-6.215, 5.573, -7.631], [-0.001, 0.598, -7.629], [-0.001, 5.575, -7.627], [-3.108, 5.574, -7.626], [-6.212, 7.473, -7.62], [-3.106, 2.501, -7.62], [-3.108, 7.474, -7.618], [-0.0, 2.498, -7.617], [-3.106, 4.986, -5.822], [-3.106, 3.088, -5.833], [0.0, 4.986, -5.822], [-0.0, 3.088, -5.832], [-6.212, 4.987, -5.824], [-3.106, 8.062, -5.833], [0.001, 0.012, -5.824], [-6.212, 8.06, -5.833], [-4.659, 2.501, -4.931], [-1.553, 5.576, -4.931], [-1.553, 2.501, -4.931], [1.553, 5.576, -4.931], [-4.659, 7.475, -4.931], [-4.659, 5.576, -4.931], [1.553, 2.501, -4.931], [-7.765, 5.576, -4.931], [-1.553, 4.988, -3.138], [-1.553, 3.089, -3.138], [1.553, 4.988, -3.138], [1.553, 3.089, -3.138], [-4.659, 4.988, -3.138], [-4.659, 3.089, -3.138], [-7.765, 4.988, -3.138], [-4.659, 8.062, -3.138], [-3.106, 2.501, -2.242], [0.0, 5.576, -2.242], [0.0, 2.501, -2.242], [0.0, 0.602, -2.242], [-3.106, 7.475, -2.242], [-3.106, 5.576, -2.242], [-6.212, 7.475, -2.242], [-6.212, 5.576, -2.242], [0.0, 4.988, -0.448], [0.0, 3.089, -0.448], [0.0, 0.014, -0.448], [-6.212, 8.062, -0.448], [-3.106, 4.988, -0.448], [-3.106, 3.089, -0.448], [-6.212, 4.988, -0.448], [-3.106, 8.062, -0.448], [-1.553, 2.501, 0.448], [1.553, 5.576, 0.448], [1.553, 2.501, 0.448], [-7.765, 5.576, 0.448], [-4.659, 2.501, 0.448], [-1.553, 5.576, 0.448], [-4.659, 7.475, 0.448], [-4.659, 5.576, 0.448], [1.553, 4.988, 2.242], [1.553, 3.089, 2.242], [-7.765, 4.988, 2.242], [-4.659, 8.062, 2.242], [-1.553, 4.988, 2.242], [-1.553, 3.089, 2.242], [-4.659, 4.988, 2.242], [-4.659, 3.089, 2.242], [0.0, 2.501, 3.138], [0.0, 0.602, 3.138], [-6.212, 7.475, 3.138], [-6.212, 5.576, 3.138], [-3.106, 2.501, 3.138], [0.0, 5.576, 3.138], [-3.106, 7.475, 3.138], [-3.106, 5.576, 3.138], [0.0, 0.014, 4.931], [-6.212, 8.062, 4.931], [-6.212, 4.988, 4.931], [-3.106, 8.062, 4.931], [0.0, 4.988, 4.931], [0.0, 3.089, 4.931], [-3.106, 4.988, 4.931], [-3.106, 3.089, 4.931], [1.552, 2.502, 5.824], [-7.765, 5.578, 5.83], [-4.657, 7.474, 5.82], [-4.659, 5.576, 5.829], [-1.552, 2.501, 5.826], [1.552, 5.576, 5.834], [-4.659, 2.498, 5.822], [-1.554, 5.573, 5.835], [-4.656, 4.988, 7.615], [-7.763, 4.994, 7.618], [1.553, 4.993, 7.624], [-1.555, 4.988, 7.626], [-4.652, 8.068, 7.62], [-4.657, 3.088, 7.623], [1.553, 3.092, 7.63], [-1.554, 3.087, 7.636], [-6.202, 7.471, 8.487], [-6.205, 5.578, 8.516], [0.002, 0.608, 8.52], [-3.111, 5.576, 8.526], [-3.102, 7.469, 8.5], [-3.112, 2.487, 8.502], [-0.002, 5.567, 8.532], [0.002, 2.498, 8.511], [-6.191, 8.092, 10.296], [-6.205, 4.998, 10.314], [-3.116, 4.995, 10.328], [-6.208, 9.978, 10.326], [-3.094, 8.084, 10.317], [-3.123, 3.107, 10.319], [-0.002, 4.986, 10.343], [0.005, 3.097, 10.358], [-7.756, 5.605, 11.132], [1.552, 5.604, 11.143], [-1.562, 5.586, 11.149], [-7.72, 7.442, 11.142], [-1.58, 2.468, 11.148], [-4.666, 5.618, 11.174], [-4.651, 7.487, 11.176], [-1.561, 7.433, 11.199], [-4.717, 5.328, 13.368], [-1.603, 5.272, 13.393], [-7.715, 5.339, 13.4], [1.614, 5.559, 13.421], [-6.241, 7.895, 13.471], [-3.29, 2.891, 13.483], [-3.184, 7.81, 13.512], [0.114, 2.994, 13.721], [-3.069, 4.7, 15.821], [-6.384, 4.681, 15.834], [-0.094, 4.728, 15.905], [-6.24, 9.706, 15.822], [-4.736, 7.07, 15.926], [-1.625, 2.148, 15.894], [-7.755, 7.216, 16.031], [-1.611, 7.206, 15.941], [-0.057, 3.001, 18.321], [-4.682, 5.445, 18.282], [1.513, 5.479, 18.335], [-3.125, 7.993, 18.283], [-1.55, 5.528, 18.354], [-6.221, 8.026, 18.331], [-3.073, 3.026, 18.302], [-7.778, 5.49, 18.352], [-1.576, 7.213, 20.736], [-6.271, 9.668, 20.756], [-0.038, 4.674, 20.777], [-4.686, 7.172, 20.64], [-1.591, 2.186, 20.771], [-6.283, 4.703, 20.73], [-3.085, 4.708, 20.725], [-7.829, 7.175, 20.747]]}, "structure_relaxed_in_r2scan": {"lattice_angstrom": [[3.106, 4.974, 0.0], [-9.318, 4.974, 0.0], [-3.114, 2.008, 39.669]], "species": ["In", "Au", "Au", "In", "Au", "Au", "Au", "Au", "Au", "Au", "Au", "Au", "Au", "In", "In", "In", "Al", "Al", "Al", "Al", "N", "N", "N", "N", "N", "N", "N", "N", "Al", "Al", "Al", "Al", "Al", "Al", "Al", "N", "Al", "N", "N", "N", "N", "N", "N", "N", "Al", "Al", "Al", "Al", "Al", "N", "Al", "N", "Al", "N", "Al", "N", "Al", "N", "Al", "N", "Al", "N", "Al", "N", "Al", "N", "Al", "N", "Al", "N", "Al", "N", "Al", "N", "Al", "N", "Al", "N", "Al", "N", "Al", "N", "Al", "N", "Al", "N", "Al", "N", "Al", "N", "Al", "N", "Al", "N", "Al", "N", "Al", "N", "Al", "N", "Al", "N", "Al", "N", "Al", "N", "Al", "N", "Al", "N", "Al", "N", "Al", "N", "Al", "N", "Al", "N", "Al", "N", "Al", "N", "Al", "N", "Al", "N", "Al", "N", "Al", "Al", "Al", "Al", "N", "N", "N", "N", "Al", "N", "N", "N", "Al", "Al", "N", "Al", "N", "Al", "Al", "Al", "N", "N", "Al", "N", "N", "N", "N", "Al", "Al", "N", "Al", "Al", "In", "Au", "Au", "Au", "Au", "Au", "Au", "In", "Au", "Au", "Au", "In", "Au", "Au", "Au", "In", "In", "In", "Au", "Au", "Au", "Au", "Au", "Au", "In", "In", "Au", "Au", "Au", "Au", "Au", "Au"], "cartesian_positions_angstrom": [[-1.26, 3.891, -16.382], [0.139, 1.194, -16.185], [-3.147, 5.978, -16.183], [-6.344, 5.957, -16.192], [-4.775, 3.532, -16.128], [0.32, 6.476, -16.082], [-4.83, 8.371, -15.881], [1.582, 3.767, -15.959], [-1.689, 5.172, -13.602], [-7.606, 5.346, -13.586], [-4.716, 5.108, -13.669], [1.879, 5.478, -13.592], [-6.132, 7.816, -13.408], [-3.256, 7.625, -13.369], [-3.104, 2.625, -13.355], [0.235, 2.931, -13.336], [-6.233, 4.978, -11.232], [-6.233, 9.935, -11.207], [-3.112, 4.941, -11.197], [-0.014, 4.981, -11.139], [-3.117, 8.078, -11.174], [-3.115, 3.08, -11.162], [-6.218, 8.094, -11.118], [0.011, 3.135, -11.132], [-7.779, 5.591, -10.326], [-4.667, 5.58, -10.342], [1.544, 5.6, -10.301], [-1.577, 5.59, -10.308], [-4.667, 7.479, -10.325], [-7.76, 7.479, -10.308], [-1.574, 7.484, -10.316], [-1.548, 2.51, -10.315], [-7.771, 4.981, -8.523], [-4.667, 4.988, -8.524], [1.552, 4.982, -8.503], [-4.66, 8.059, -8.514], [-1.561, 4.985, -8.5], [-4.664, 3.092, -8.515], [-1.556, 3.094, -8.51], [1.55, 3.09, -8.501], [-6.217, 5.574, -7.631], [-0.001, 0.602, -7.622], [-0.005, 5.578, -7.622], [-3.115, 5.577, -7.625], [-6.213, 7.475, -7.621], [-3.11, 2.504, -7.622], [-3.11, 7.478, -7.621], [-0.002, 2.502, -7.618], [-3.108, 4.988, -5.826], [-3.106, 3.089, -5.828], [-0.001, 4.987, -5.824], [-0.001, 3.089, -5.825], [-6.212, 4.988, -5.83], [-3.106, 8.062, -5.827], [0.001, 0.012, -5.826], [-6.211, 8.061, -5.826], [-4.659, 2.501, -4.931], [-1.553, 5.576, -4.931], [-1.553, 2.501, -4.931], [1.553, 5.576, -4.931], [-4.659, 7.475, -4.931], [-4.659, 5.576, -4.931], [1.553, 2.501, -4.931], [-7.765, 5.576, -4.931], [-1.553, 4.988, -3.138], [-1.553, 3.089, -3.138], [1.553, 4.988, -3.138], [1.553, 3.089, -3.138], [-4.659, 4.988, -3.138], [-4.659, 3.089, -3.138], [-7.765, 4.988, -3.138], [-4.659, 8.062, -3.138], [-3.106, 2.501, -2.242], [0.0, 5.576, -2.242], [0.0, 2.501, -2.242], [0.0, 0.602, -2.242], [-3.106, 7.475, -2.242], [-3.106, 5.576, -2.242], [-6.212, 7.475, -2.242], [-6.212, 5.576, -2.242], [0.0, 4.988, -0.448], [0.0, 3.089, -0.448], [0.0, 0.014, -0.448], [-6.212, 8.062, -0.448], [-3.106, 4.988, -0.448], [-3.106, 3.089, -0.448], [-6.212, 4.988, -0.448], [-3.106, 8.062, -0.448], [-1.553, 2.501, 0.448], [1.553, 5.576, 0.448], [1.553, 2.501, 0.448], [-7.765, 5.576, 0.448], [-4.659, 2.501, 0.448], [-1.553, 5.576, 0.448], [-4.659, 7.475, 0.448], [-4.659, 5.576, 0.448], [1.553, 4.988, 2.242], [1.553, 3.089, 2.242], [-7.765, 4.988, 2.242], [-4.659, 8.062, 2.242], [-1.553, 4.988, 2.242], [-1.553, 3.089, 2.242], [-4.659, 4.988, 2.242], [-4.659, 3.089, 2.242], [0.0, 2.501, 3.138], [0.0, 0.602, 3.138], [-6.212, 7.475, 3.138], [-6.212, 5.576, 3.138], [-3.106, 2.501, 3.138], [0.0, 5.576, 3.138], [-3.106, 7.475, 3.138], [-3.106, 5.576, 3.138], [0.0, 0.014, 4.931], [-6.212, 8.062, 4.931], [-6.212, 4.988, 4.931], [-3.106, 8.062, 4.931], [0.0, 4.988, 4.931], [0.0, 3.089, 4.931], [-3.106, 4.988, 4.931], [-3.106, 3.089, 4.931], [1.552, 2.5, 5.826], [-7.765, 5.576, 5.822], [-4.657, 7.472, 5.822], [-4.658, 5.574, 5.821], [-1.551, 2.499, 5.828], [1.552, 5.574, 5.828], [-4.66, 2.495, 5.822], [-1.552, 5.57, 5.829], [-4.655, 4.98, 7.61], [-7.765, 4.986, 7.614], [1.557, 4.988, 7.626], [-1.549, 4.979, 7.626], [-4.651, 8.06, 7.614], [-4.658, 3.08, 7.616], [1.556, 3.087, 7.624], [-1.547, 3.079, 7.632], [-6.202, 7.463, 8.491], [-6.208, 5.568, 8.492], [0.005, 0.605, 8.508], [-3.107, 5.567, 8.502], [-3.102, 7.459, 8.507], [-3.11, 2.477, 8.499], [0.003, 5.556, 8.525], [0.011, 2.495, 8.524], [-6.189, 8.084, 10.276], [-6.212, 4.97, 10.289], [-3.117, 4.972, 10.303], [-6.201, 9.97, 10.322], [-3.095, 8.055, 10.317], [-3.126, 3.086, 10.29], [0.008, 4.983, 10.354], [0.024, 3.093, 10.363], [-7.747, 5.596, 11.107], [1.57, 5.621, 11.13], [-1.569, 5.551, 11.132], [-7.696, 7.432, 11.167], [-1.58, 2.482, 11.123], [-4.671, 5.587, 11.118], [-4.66, 7.454, 11.177], [-1.551, 7.401, 11.203], [-4.782, 5.197, 13.271], [-1.675, 5.086, 13.352], [-7.705, 5.226, 13.342], [1.791, 5.83, 13.374], [-6.181, 7.774, 13.482], [-3.513, 2.73, 13.53], [-3.294, 7.637, 13.59], [0.349, 3.186, 13.833], [-3.38, 4.747, 15.753], [-6.289, 4.885, 15.823], [-0.605, 4.481, 16.05], [-6.059, 9.98, 15.856], [-4.769, 7.338, 16.164], [-2.019, 1.903, 15.84], [-7.651, 7.596, 16.26], [-1.77, 7.188, 16.22], [0.064, 3.211, 18.577], [-4.722, 5.44, 18.333], [1.72, 5.72, 18.389], [-3.157, 7.995, 18.591], [-1.294, 5.714, 18.636], [-6.224, 8.208, 18.674], [-2.92, 3.198, 18.325], [-7.695, 5.57, 18.409], [-1.55, 7.325, 21.066], [-6.359, 9.67, 21.183], [-0.037, 4.814, 21.183], [-4.865, 6.901, 20.763], [-1.526, 2.248, 20.972], [-6.584, 4.556, 21.01], [-2.996, 4.7, 20.868], [-7.888, 7.178, 20.981]]}}], "notes_on_the_results": {"notes": ["the search could add or remove atoms at the chemical potentials given, as if from a reservoir, and the interface energy includes what that gained; had the two crystals been their only source, with pure elements left over, the same cells would give 1.74 J/m², or less if those elements reacted in turn"]}, "run_times": ["structure search with the learned potential PET-MAD, 4 runs (96 to 192 atoms): 458 to 915 s each on 16 vCPUs (AMD EPYC).", "r²SCAN relaxation in our DFT code, 4 runs (96 to 192 atoms): 90 to 420 s each on 16 vCPUs (AMD EPYC).", "r²SCAN single point in our DFT code (151 atoms): 534 s on 16 vCPUs (AMD EPYC).", "r²SCAN single point in our DFT code, 3 runs (96 to 192 atoms): 124 to 200 s each on 16 vCPUs (AMD EPYC, Intel Xeon)."]}